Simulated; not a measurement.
{"formula": "CdS", "space_group": "R3m", "property": "phonon spectrum", "method": {"name": "harmonic phonons by finite displacements in r²SCAN+rVV10", "program": "The DFT code for the forces and phonopy 4.13 for the dynamical matrices, with our own scripts for the force constants, their interpolation and the sums", "known_error": "In our tests of r²SCAN on insulators without moments, the highest optical frequency at Γ, without any longitudinal shift, was typically 1.3% from the measured one (91 crystals) and the entropy at 298 K 1.2% (62), with nine in ten within about 6 and 4%, but one soft polar mode was 30% too low. Those tests had phonopy's usual interpolation, and not this one, which hasn't been tested against measurement. It's least sure for the softest sound waves, which it can make too stiff or too soft, and so for the displacements, above all in layers, chains or molecules."}, "notes": ["The force constants are from frozen waves at 4 distinct wavevectors, on a superlattice that is at least 8 Å across.", "The LO–TO splitting is from Born charges and ε∞ found by perturbation theory with r²SCAN.", "On a superlattice under 10 Å across the displacements may be off by 5% or more, since it has few of the long waves on which they rest.", "The sums over the modes are given whether or not the crystal survives to each temperature, and leave out anharmonicity and thermal expansion.", "An instability between the calculated wavevectors could be missed, as could a weak one to a uniform strain.", "The Debye temperature is that of a Debye spectrum with the same mean frequency, and can lie far from the usual one, which rests on the sound waves.", "Wavevectors q are in the reciprocal axes of the conventional cell.", "The remaining notes are on the crystal's structure and ground state.", "The gap in r²SCAN+rVV10 is typically 20 to 30% too narrow, by our tests."], "structure": {"cell": {"a": 4.141, "c": 30.343}, "sites": [["Cd", "3a", 0, 0, 0], ["Cd", "3a", 0, 0, 0.2221], ["Cd", "3a", 0, 0, 0.4444], ["S", "3a", 0, 0, 0.0836], ["S", "3a", 0, 0, 0.3057], ["S", "3a", 0, 0, 0.528]], "relaxed_in": "r²SCAN+rVV10", "starting_structure": "a calculated one from the Alexandria database"}, "values": {"has_imaginary_modes": false, "highest_frequency_cm-1": 301, "optical_frequencies_at_gamma_cm-1": [36, 36, 37, 37, 119, 119, 231, 236, 236, 247, 247, 250, 250, 299, 300], "frequencies_at_zone_boundary_cm-1": {"q = (0, 0, 3/2)": [25, 25, 25, 25, 39, 39, 70, 71, 135, 240, 240, 241, 241, 252, 252, 297, 298, 301], "q = (1/2, 0, 1/2)": [38, 46, 50, 51, 58, 64, 130, 139, 145, 255, 257, 270, 272, 273, 276, 292, 294, 301], "q = (0, 1/2, 1)": [43, 44, 45, 51, 59, 65, 133, 138, 144, 260, 261, 261, 267, 276, 279, 291, 297, 299]}, "dispersion_cm-1": {"(ζ, 0, 0)": {"ζ = 0": [0, 0, 0, 36, 36, 37, 37, 119, 119, 231, 236, 247, 247, 250, 250, 299, 299, 300], "ζ = 3/8*": [37, 49, 50, 51, 60, 66, 118, 136, 140, 253, 254, 265, 270, 272, 274, 291, 293, 300], "ζ = 3/4*": [32, 33, 43, 46, 49, 79, 101, 113, 131, 248, 248, 255, 259, 263, 270, 292, 294, 298], "ζ = 9/8*": [24, 26, 33, 43, 49, 58, 64, 91, 132, 242, 242, 246, 249, 256, 258, 295, 297, 298], "ζ = 3/2": [43, 44, 45, 51, 59, 65, 133, 138, 144, 260, 261, 261, 267, 276, 279, 291, 297, 299]}, "(ζ, ζ, 0)": {"ζ = 0": [0, 0, 0, 36, 36, 37, 37, 119, 119, 231, 236, 247, 247, 250, 250, 299, 299, 300], "ζ = 1/6*": [40, 47, 55, 64, 65, 67, 95, 126, 126, 247, 252, 263, 264, 268, 269, 291, 291, 297], "ζ = 1/4*": [48, 50, 53, 71, 78, 81, 117, 134, 134, 260, 264, 269, 270, 274, 277, 288, 290, 295], "ζ = 1/3*": [39, 48, 56, 82, 87, 90, 127, 130, 132, 266, 268, 269, 273, 280, 281, 281, 288, 294], "ζ = 1/2": [43, 44, 45, 51, 59, 65, 133, 138, 144, 260, 261, 261, 267, 276, 279, 291, 297, 299]}, "(0, 0, ζ)": {"ζ = 0": [0, 0, 0, 36, 36, 37, 37, 119, 119, 236, 236, 247, 247, 250, 250, 297, 299, 300], "ζ = 3/8*": [7, 7, 19, 35, 35, 38, 38, 110, 126, 237, 237, 246, 246, 250, 250, 297, 299, 300], "ζ = 3/4*": [14, 14, 32, 32, 37, 39, 39, 99, 131, 237, 237, 244, 244, 251, 251, 297, 298, 300], "ζ = 9/8*": [20, 20, 29, 29, 39, 39, 54, 85, 134, 239, 239, 243, 243, 252, 252, 297, 298, 301], "ζ = 3/2": [25, 25, 25, 25, 39, 39, 70, 71, 135, 240, 240, 241, 241, 252, 252, 297, 298, 301]}}, "density_of_states": {"bin_width_cm-1": 20, "percent_of_modes": [0, 6, 17, 9, 2, 3, 11, 1, 0, 0, 0, 1, 12, 20, 17, 0]}, "mean_frequency_cm-1": 175, "mean_frequency_by_element_cm-1": {"Cd": 100, "S": 249}, "debye_temperature_of_the_mean_frequency_K": 335, "widest_gap_cm-1": 86, "branch_groups": [{"branches": 9, "range_cm-1": [0, 145], "kinetic_energy_percent": {"Cd": 88, "S": 12}}, {"branches": 9, "range_cm-1": [231, 301], "kinetic_energy_percent": {"S": 88, "Cd": 12}}], "zero_point_energy_meV_per_atom": 32.5, "vibrational_free_energy_meV_per_atom": {"50 K": 31, "100 K": 26, "200 K": 3, "298 K": -29, "600 K": -172, "1000 K": -421}, "vibrational_entropy_J_per_K_mol_atoms": {"50 K": 6.6, "100 K": 14.7, "200 K": 27.5, "298 K": 36.4, "600 K": 53.1, "1000 K": 65.7}, "isochoric_heat_capacity_J_per_K_mol_atoms": {"50 K": 8.8, "100 K": 15.1, "200 K": 21.2, "298 K": 23.1, "600 K": 24.5, "1000 K": 24.8}, "isochoric_specific_heat_at_298_K_J_per_g_K": 0.32, "mean_on_site_force_constant_N_per_m": {"Cd": 99, "S": 127}, "rms_displacement_along_one_axis_at_298_K_Å": {"Cd": 0.139, "S": 0.125}, "rms_displacement_along_one_axis_at_0_K_Å": {"Cd": 0.047, "S": 0.054}, "rms_displacement_by_axis_at_298_K_Å": {"Cd": {"c": 0.145, "perpendicular to c": 0.136}, "S": {"c": 0.129, "perpendicular to c": 0.123}}}, "measured": ["Measured on CdS (wurtzite, P63mc): Debye temperature 219.32 K (from elastic constants).", "Measured on CdS (hexagonal, P63mc): Debye temperature 215 K.", "Measured on CdS (wurtzite, P63mc): Debye temperature 220 K.", "Measured on CdS (P63mc): heat capacity 47.6 J/(mol K) (300 K).", "Measured on CdS (P63mc): heat capacity 23.8 J/(K·mol of atoms) (300 K).", "Measured on CdS (P63mc): heat capacity 47.38 J/(mol K).", "Measured on CdS (F-43m): highest zone-centre phonon 246 cm⁻¹ (film, 4.1 nm, 100 K, in situ resonant Raman).", "Measured on CdS (P63mc): standard entropy 69 J/(mol K) (298 K).", "Measured on CdS (wurtzite, P63mc): standard entropy 71 J/(mol K) (298 K)."], "ground_state": {"method": "r²SCAN+rVV10", "program": "dft", "energy_above_hull_meV_per_atom": 0, "magnetic_order": "none"}, "notes_on_the_results": {"notes": ["For the interpolation, each force constant, apart from the dipoles' part, which is summed by Ewald's method, is shared among its pair's periodic images, with weights that fall as the seventh power of their distance, and the shares are then adjusted to meet Born and Huang's conditions of rotational invariance and zero stress. That leaves the modes at the superlattice's own wavevectors as they were calculated.", "The optical frequencies at Γ are without the shift of the longitudinal modes, which takes none above the highest.", "The zone's boundary is listed only where a wave doubles the cell. The softest mode there has 80% of its kinetic energy on Cd and 20% on S, and moves the atoms mostly perpendicular to c.", "The dispersion's lines are in the reciprocal axes of the conventional cell, and run from Γ up to the wave that doubles the primitive cell. A point with * is interpolated, which is least sure for the lowest branches, and can make a real mode imaginary, or an imaginary one real. At ζ = 0 the longitudinal modes have their shift for that direction. On a superlattice under 10 Å across, a low mode with * can be off by half or more, as one was in our test of HfVGe."]}, "run_times": {"this_property": ["r²SCAN+rVV10 single point, 13 runs (6 atoms, 200 k-points): 13 to 29 s each on 4 vCPUs (AMD EPYC), summing to 5.3 min.", "r²SCAN+rVV10 single point, 30 runs (12 atoms, 100 k-points): 9 to 17 s each on 16 vCPUs (AMD EPYC), summing to 7.0 min.", "r²SCAN DFPT permittivity and Born charges with their ground state (6 atoms, 98 k-points, 784-point k-mesh for the density and further k-points of its own for the field's response): 83 s on 4 vCPUs (AMD EPYC).", "phonopy, phonon spectrum and thermal properties from given force constants (6 atoms): 2 s on 4 vCPUs (AMD EPYC).", "phonopy, phonon spectrum and thermal properties from given force constants (6 atoms): 6 s on 1 vCPU (Intel Xeon).", "phonopy, phonon density of states from given force constants (6 atoms): 2 s on 1 vCPU (Intel Xeon).", "phonopy, phonon dispersion from given force constants (6 atoms): 1 s on 1 vCPU (Intel Xeon).", "Together these used 2.3 vCPU-hours."]}}